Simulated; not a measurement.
{"formula": "KMn(CN)3", "space_group": "P2_1/c", "property": "surface energy and band edges", "of": {"face": "(1 0 -1)", "termination": "N (out of CN), with CN at 0.90 Å, C (out of CN) at 1.49 Å and N at 1.70 Å beneath it as cut"}, "method": {"name": "r²SCAN on a slab", "program": "dft"}, "notes": ["The cut isn't flat, but goes round some atoms.", "The cut breaks 10.8 K–N (2.99 to 3.42 Å), 8.1 K–C (3.18 to 3.25 Å) and 5.4 Mn–N (2.19 to 2.20 Å) bonds per nm², besides 1.4 K–C (3.48 Å) contacts, for the two new faces together.", "The slab is bare and stoichiometric. A learned potential (PET-OMat) chose its cut and starting positions, from which r²SCAN relaxed it.", "The remaining notes are on the crystal's structure and ground state.", "r²SCAN can choose the wrong magnetic order, or give one to a crystal that really has none."], "caution": "Some of these results are doubtful; see the notes after them.", "structure": {"cell": {"a": 6.777, "b": 7.376, "c": 11.997, "beta": 123.34}, "sites": [["K", "4e", 0.2178, 0.0769, 0.7447], ["Mn", "2a", 0, 0, 0], ["Mn", "2d", 0.5, 0, 0.5], ["C", "4e", 0.2384, 0.1485, 0.4646], ["C", "4e", 0.3182, 0.7202, 0.9611], ["C", "4e", 0.3836, 0.0179, 0.3137], ["N", "4e", 0.0807, 0.2414, 0.4434], ["N", "4e", 0.205, 0.648, 0.4378], ["N", "4e", 0.3122, 0.032, 0.2002]], "relaxed_in": "r²SCAN", "starting_structure": "a measured one from the Crystallography Open Database", "slab": {"atoms": 64, "thickness_A": 13.6, "surface_cell": {"a": 7.38, "b": 10.02, "gamma": 90.0}}}, "values": {"surface_energy_J_per_m2": null, "ionisation_energy_eV": null, "electron_affinity_eV": null}, "ground_state": {"method": "r²SCAN", "program": "dft", "energy_above_hull_meV_per_atom": 138, "magnetic_order": "ferrimagnetic", "kind_of_order_is_decided_in_this_method": false}, "notes_on_the_results": {"notes": ["More than 3.5 Å below the face, neighbouring atoms move 0.5 Å against each other as the slab relaxes, so it may no longer be a piece of this crystal. So its figures are unreliable, and none is given as a value.", "The remaining notes are on the crystal's structure and ground state.", "The magnetic order is undecided, since the lowest states are too close to rank with confidence.", "Against the structure on which the magnetic orders were first compared, the lowest one's relaxation strains the crystal by up to 3.0% and shifts atoms by up to 0.08 Å.", "Calculated moments can open a gap as narrow as this crystal's in one that is really a metal, as r²SCAN's do in TaSe₂, though a real gap may also be wider."], "on_the_method": {"known_error": "None applies, since it gives no value."}}, "run_times": {"this_property": ["The learned potential PET-OMat, first guess at the structure, which DFT may not use (32 atoms): 13 s on 4 vCPUs (AMD EPYC).", "The learned potential PET-OMat, screening and relaxations of candidate slabs, 5 runs: from 3.1 min (at most 96 atoms, 1 face) to 11 min (at most 96 atoms, 12 faces) on 16 vCPUs, summing to 27 min.", "r²SCAN relaxation in a fixed cell, 6 runs (spin-polarised, cell with vacuum): from 71 s (64 atoms, 9 k-points, 7 steps) to 10 min (96 atoms, 6 k-points, 6 steps) on 16 vCPUs, summing to 28 min.", "r²SCAN single point, 10 runs (spin-polarised): from 44 s (32 atoms, 72 k-points) to 22 min (160 atoms, 9 k-points, cell with vacuum) on 16 vCPUs, summing to 81 min.", "r²SCAN single point, 2 runs (160 atoms, 30 k-points, spin-polarised, cell with vacuum): 12 to 30 min each on 32 vCPUs.", "r²SCAN single point with band energies, 2 runs (32 atoms, bands at 1 k-point, spin-polarised): 15 s (18 k-points) and 21 s (40 k-points) on 16 vCPUs (Intel Xeon).", "HSE06 single point with band energies (32 atoms, 18 k-points, bands at 5 k-points, spin-polarised): 69 s on 16 vCPUs (AMD EPYC).", "Together these used 59 vCPU-hours.", "These runs were for 4 cuts of its faces together."]}}